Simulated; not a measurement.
{"series": "S crossing amorphous Ti–Si–N with 43 to 50% N", "what_changes": "the share of Si", "about": "These values are gathered from the members' own records, and the series may have further members that aren't given here. A pair of members is compared in the methods that have both. The methods disagree on it if two put it in opposite orders, each by more than any stated margin, and it's otherwise too close to tell if one is within that margin. Signs are counted likewise. A percentage is null where the mean size is within the margin. Agreement between methods doesn't show that they're right.", "quantities": [{"quantity": "the solution energy at a cell's lowest site, from the element's gas (or diamond, or α-boron), in eV", "methods_and_checks": ["Plane-wave PAW DFT in VASP 6.6.1, as means over periodic cells of 100 to 120 atoms that learned potentials quenched. The learned potential PET-MAD-S 1.6 mapped the guest's sites and hops. r²SCAN chose among them, and relaxed the lowest site and the highest saddle. PBEsol and RPBE are single points on those structures, scaled to their own volumes of the host, and may themselves prefer others. No value includes vibrations, and the search can miss a lower site or chain. Between the cells of one glass, the activation energy of diffusion has a standard deviation of about 15%. The solution energy's is 0.06 eV for H in alloys and 0.2 eV in nitrides and carbides (of a typical 0.4 eV), 0.2 to 0.3 eV for N, O and F (about 10%), 0.3 to 0.4 eV for B, C and Cl (35 to 50%), and 0.2, 0.45 and 0.7 eV for He, S and Ar (about 20%). Br's is 0.7 eV, as large as its typical value. A smaller difference between two hosts may be chance. This sort of case hasn't been checked against measurements. For H in metallic glasses, the same calculation mostly gave barriers that were too high, by 30 to 80%, and too low a D."], "members": [{"member": "amorphous TiN", "note": "Its record lists doubts.", "r²SCAN": -3.13, "PBEsol": -3.26, "RPBE": -2.44}, {"member": "amorphous Ti₄₂Si₈N₅₀", "note": "Its record lists doubts.", "r²SCAN": -2.79, "PBEsol": -3.04, "RPBE": -2.12}, {"member": "amorphous Ti₃₅Si₂₂N₄₃", "note": "Its record lists doubts.", "r²SCAN": -2.19, "PBEsol": -2.41, "RPBE": -1.7}], "agreement": {"margin": 0.05, "all methods": {"on_each_member's_sign": {"agree": 3, "disagree": 0}, "on_each_pair's_order": {"agree": 3, "disagree": 0}}, "PBEsol against r²SCAN": {"on_each_member's_sign": {"agree": 3, "disagree": 0}, "on_each_pair's_order": {"agree": 3, "disagree": 0}, "mean_difference": -0.2, "mean_absolute_difference_as_percent_of_the_mean_size": 7.4, "mean_absolute_difference_in_changes_between_members_as_percent_of_their_mean_size": 12.8}, "RPBE against r²SCAN": {"on_each_member's_sign": {"agree": 3, "disagree": 0}, "on_each_pair's_order": {"agree": 3, "disagree": 0}, "mean_difference": 0.617, "mean_absolute_difference_as_percent_of_the_mean_size": 22.8, "mean_absolute_difference_in_changes_between_members_as_percent_of_their_mean_size": 21.3}}}, {"quantity": "the activation energy of permeation: the highest saddle on the lowest endless chain, from the element's gas (or diamond, or α-boron), in eV", "methods_and_checks": ["Plane-wave PAW DFT in VASP 6.6.1, as means over periodic cells of 100 to 120 atoms that learned potentials quenched. The learned potential PET-MAD-S 1.6 mapped the guest's sites and hops. r²SCAN chose among them, and relaxed the lowest site and the highest saddle. PBEsol and RPBE are single points on those structures, scaled to their own volumes of the host, and may themselves prefer others. No value includes vibrations, and the search can miss a lower site or chain. Between the cells of one glass, the activation energy of diffusion has a standard deviation of about 15%. The solution energy's is 0.06 eV for H in alloys and 0.2 eV in nitrides and carbides (of a typical 0.4 eV), 0.2 to 0.3 eV for N, O and F (about 10%), 0.3 to 0.4 eV for B, C and Cl (35 to 50%), and 0.2, 0.45 and 0.7 eV for He, S and Ar (about 20%). Br's is 0.7 eV, as large as its typical value. A smaller difference between two hosts may be chance. This sort of case hasn't been checked against measurements. For H in metallic glasses, the same calculation mostly gave barriers that were too high, by 30 to 80%, and too low a D."], "members": [{"member": "amorphous TiN", "note": "Its record lists doubts.", "r²SCAN": 1.82, "PBEsol": 1.6, "RPBE": 2.09}, {"member": "amorphous Ti₄₂Si₈N₅₀", "note": "Its record lists doubts.", "r²SCAN": 1.04, "PBEsol": 0.7, "RPBE": 1.38}, {"member": "amorphous Ti₃₅Si₂₂N₄₃", "note": "Its record lists doubts.", "r²SCAN": 1.33, "PBEsol": 0.9, "RPBE": 1.51}], "agreement": {"margin": 0.05, "all methods": {"on_each_member's_sign": {"agree": 3, "disagree": 0}, "on_each_pair's_order": {"agree": 3, "disagree": 0}}, "PBEsol against r²SCAN": {"on_each_member's_sign": {"agree": 3, "disagree": 0}, "on_each_pair's_order": {"agree": 3, "disagree": 0}, "mean_difference": -0.33, "mean_absolute_difference_as_percent_of_the_mean_size": 23.6, "mean_absolute_difference_in_changes_between_members_as_percent_of_their_mean_size": 26.9}, "RPBE against r²SCAN": {"on_each_member's_sign": {"agree": 3, "disagree": 0}, "on_each_pair's_order": {"agree": 3, "disagree": 0}, "mean_difference": 0.263, "mean_absolute_difference_as_percent_of_the_mean_size": 18.9, "mean_absolute_difference_in_changes_between_members_as_percent_of_their_mean_size": 20.5}}}, {"quantity": "the activation energy of diffusion: the highest saddle on the lowest endless chain, over the lowest site, in eV", "methods_and_checks": ["Plane-wave PAW DFT in VASP 6.6.1, as means over periodic cells of 100 to 120 atoms that learned potentials quenched. The learned potential PET-MAD-S 1.6 mapped the guest's sites and hops. r²SCAN chose among them, and relaxed the lowest site and the highest saddle. PBEsol and RPBE are single points on those structures, scaled to their own volumes of the host, and may themselves prefer others. No value includes vibrations, and the search can miss a lower site or chain. Between the cells of one glass, the activation energy of diffusion has a standard deviation of about 15%. The solution energy's is 0.06 eV for H in alloys and 0.2 eV in nitrides and carbides (of a typical 0.4 eV), 0.2 to 0.3 eV for N, O and F (about 10%), 0.3 to 0.4 eV for B, C and Cl (35 to 50%), and 0.2, 0.45 and 0.7 eV for He, S and Ar (about 20%). Br's is 0.7 eV, as large as its typical value. A smaller difference between two hosts may be chance. This sort of case hasn't been checked against measurements. For H in metallic glasses, the same calculation mostly gave barriers that were too high, by 30 to 80%, and too low a D."], "members": [{"member": "amorphous TiN", "note": "Its record lists doubts.", "r²SCAN": 4.95, "PBEsol": 4.86, "RPBE": 4.53}, {"member": "amorphous Ti₄₂Si₈N₅₀", "note": "Its record lists doubts.", "r²SCAN": 3.83, "PBEsol": 3.73, "RPBE": 3.5}, {"member": "amorphous Ti₃₅Si₂₂N₄₃", "note": "Its record lists doubts.", "r²SCAN": 3.53, "PBEsol": 3.31, "RPBE": 3.21}], "agreement": {"margin": 0.05, "all methods": {"on_each_member's_sign": {"agree": 3, "disagree": 0}, "on_each_pair's_order": {"agree": 3, "disagree": 0}}, "PBEsol against r²SCAN": {"on_each_member's_sign": {"agree": 3, "disagree": 0}, "on_each_pair's_order": {"agree": 3, "disagree": 0}, "mean_difference": -0.137, "mean_absolute_difference_as_percent_of_the_mean_size": 3.3, "mean_absolute_difference_in_changes_between_members_as_percent_of_their_mean_size": 9.2}, "RPBE against r²SCAN": {"on_each_member's_sign": {"agree": 3, "disagree": 0}, "on_each_pair's_order": {"agree": 3, "disagree": 0}, "mean_difference": -0.357, "mean_absolute_difference_as_percent_of_the_mean_size": 8.7, "mean_absolute_difference_in_changes_between_members_as_percent_of_their_mean_size": 7.0}}}]}